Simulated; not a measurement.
{"formula": "FeSb3(PO4)6", "space_group": "R3", "property": "electric field gradients and quadrupole couplings", "method": {"name": "r²SCAN+U (U = 2.5 eV on Fe)", "program": "dft", "known_error": "In our tests on 74 crystals, none a known magnet or with a U, 83 quadrupole couplings lay typically 10% from the measured ones, but small ones can be far off, and in four salts with nearly degenerate d orbitals Fe's Mössbauer splittings were mostly 1.6 to 3 times too large."}, "notes": ["The gradients are for atoms at rest. Vzz is the tensor's principal value of largest size. A coupling is the size of eQVzz/h, for the isotope's tabulated quadrupole moment Q (Stone, IAEA, INDC(NDS)-0833, 2021). A site's number counts its element's sites in the structure's order.", "Spin–orbit coupling is left out, which can move the gradients at and beside Sb. In our tests it moved some heavy elements' by next to nothing, and Bi's in Bi₂Se₃ by over half.", "The gradients are those of the magnetic state, whose order, uneven filling of the orbitals or slight distortion can give a site a gradient or an asymmetry that the structure's symmetry forbids. Where it makes a site's atoms differ, the largest is given. An NQR line leaves out the hyperfine field of that order, which would split it.", "The remaining notes are on the crystal's structure and ground state.", "In our tests on oxides, the gap in r²SCAN with a U missed measured ones by 0.5 eV on average, and was about as often too wide as too narrow.", "r²SCAN+U can choose the wrong magnetic order, or give one to a crystal that really has none."], "caution": "The crystal's structure or ground state is in some doubt; see the notes after the results.", "structure": {"cell": {"a": 8.322, "c": 22.278}, "sites": [["Fe", "3a", 0, 0, 0.0038], ["Sb", "3a", 0, 0, 0.2145], ["Sb", "3a", 0, 0, 0.5002], ["Sb", "3a", 0, 0, 0.7094], ["P", "9b", 0.0027, 0.2859, 0.1059], ["P", "9b", -0.002, 0.7128, 0.6087], ["O", "9b", 0.0808, 0.2189, 0.7601], ["O", "9b", 0.0805, 0.2206, 0.0576], ["O", "9b", -0.007, 0.8014, 0.5484], ["O", "9b", -0.0236, 0.8061, 0.2691], ["O", "9b", 0.1445, 0.46, 0.8337], ["O", "9b", 0.1991, 0.7534, 0.3251], ["O", "9b", 0.1898, 0.7521, 0.6222], ["O", "9b", 0.1297, 0.4972, 0.1153]], "relaxed_in": "r²SCAN+U (U = 2.5 eV on Fe)", "starting_structure": "a calculated one from the Materials Project"}, "values": {"sites": {"Fe": {"Vzz_1e21_V_per_m2": 0.24, "asymmetry": 0.0}, "Sb1": {"Vzz_1e21_V_per_m2": -1.19, "asymmetry": 0.0, "Vzz_axis": "along c", "isotope": "121Sb", "quadrupole_coupling_size_MHz": 15.7, "highest_NQR_line_MHz": 4.7}, "Sb2": {"Vzz_1e21_V_per_m2": -0.22, "asymmetry": 0.0, "Vzz_axis": "along c", "isotope": "121Sb", "quadrupole_coupling_size_MHz": 2.87, "highest_NQR_line_MHz": 0.861}, "Sb3": {"Vzz_1e21_V_per_m2": 0.072, "asymmetry": 0.0, "Vzz_axis": "along c", "isotope": "121Sb", "quadrupole_coupling_size_MHz": 0.949, "highest_NQR_line_MHz": 0.285}, "P1": {"Vzz_1e21_V_per_m2": -3.64, "asymmetry": 0.19}, "P2": {"Vzz_1e21_V_per_m2": -3.64, "asymmetry": 0.49}, "O1": {"Vzz_1e21_V_per_m2": 14.0, "asymmetry": 0.31, "isotope": "17O", "quadrupole_coupling_size_MHz": 8.64, "highest_NQR_line_MHz": 2.55}, "O2": {"Vzz_1e21_V_per_m2": 9.47, "asymmetry": 0.15, "isotope": "17O", "quadrupole_coupling_size_MHz": 5.86, "highest_NQR_line_MHz": 1.75}, "O3": {"Vzz_1e21_V_per_m2": 14.1, "asymmetry": 0.24, "isotope": "17O", "quadrupole_coupling_size_MHz": 8.71, "highest_NQR_line_MHz": 2.58}, "O4": {"Vzz_1e21_V_per_m2": 13.3, "asymmetry": 0.43, "isotope": "17O", "quadrupole_coupling_size_MHz": 8.24, "highest_NQR_line_MHz": 2.39}, "O5": {"Vzz_1e21_V_per_m2": 14.1, "asymmetry": 0.16, "isotope": "17O", "quadrupole_coupling_size_MHz": 8.72, "highest_NQR_line_MHz": 2.6}, "O6": {"Vzz_1e21_V_per_m2": 12.7, "asymmetry": 0.37, "isotope": "17O", "quadrupole_coupling_size_MHz": 7.88, "highest_NQR_line_MHz": 2.3}, "O7": {"Vzz_1e21_V_per_m2": 9.79, "asymmetry": 0.18, "isotope": "17O", "quadrupole_coupling_size_MHz": 6.06, "highest_NQR_line_MHz": 1.81}, "O8": {"Vzz_1e21_V_per_m2": 13.5, "asymmetry": 0.47, "isotope": "17O", "quadrupole_coupling_size_MHz": 8.34, "highest_NQR_line_MHz": 2.41}}}, "ground_state": {"method": "r²SCAN+U", "program": "dft", "energy_above_hull_meV_per_atom": 0, "magnetic_order": "ferromagnetic", "kind_of_order_is_decided_in_this_method": false}, "notes_on_the_results": {"notes": ["By Löwdin's projections, Sb1's p orbital along the axis of Vzz holds 0.55 electrons, and the two across it 0.55 each on average; Sb2's p orbital along the axis of Vzz holds 0.55 electrons, and the two across it 0.55 each on average; Sb3's p orbital along the axis of Vzz holds 0.55 electrons, and the two across it 0.55 each on average. These counts move charge from anions to cations, so they compare only between sites with like neighbours, and to about 0.03 electron. In our tests an imbalance of under 0.2 electron followed the gradient poorly.", "The remaining notes are on the crystal's structure and ground state.", "The crystal's relaxation moved far from the starting structure.", "The magnetic order is undecided, since the lowest states are too close to rank with confidence. The spins lie 8.3 Å or more apart and hardly couple, so they would be paramagnetic at all but the lowest temperatures."]}, "run_times": {"this_property": ["r²SCAN+U single point with electric field gradients (34 atoms, 108 k-points, spin-polarised): 54 s on 16 vCPUs (AMD EPYC).", "r²SCAN+U single point (34 atoms, 108 k-points, spin-polarised): 71 s on 16 vCPUs (AMD EPYC).", "Together these used 33 vCPU-minutes."]}}